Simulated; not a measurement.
{"formula": "RbRuBrCl6", "space_group": "P1", "property": "refractive index and optical absorption", "method": {"name": "r²SCAN+rVV10 by independent particles, moved to HSE06's gap, without excitons, local fields, phonons or spin–orbit coupling", "program": "dft", "known_error": "We have no test on magnets, and in our tests on 54 other crystals with direct gaps over 1.2 eV, it missed the refractive index measured below the gap by 3% on average."}, "notes": ["The onsets share the error of HSE06's gap. In our one test on a magnet of a 4d or 5d metal HSE06's gap was about 2 eV wider than the measured one, and in 44 magnetic insulators of 3d metals it missed by 0.7 eV on average.", "The remaining notes are on the crystal's structure and ground state.", "Without a U, the gap in r²SCAN+rVV10 of a compound with moments on an open d shell can be several times too narrow.", "r²SCAN+rVV10 can choose the wrong magnetic order, or give one to a crystal that really has none."], "caution": "Some of these results are doubtful; see the notes after them.", "structure": {"cell": {"a": 6.88, "b": 6.951, "c": 6.731, "alpha": 68.05, "beta": 59.77, "gamma": 74.29}, "sites": [["Rb", "1a", 0, 0, 0], ["Ru", "1a", 0.3029, 0.3166, 0.1737], ["Br", "1a", 0.5485, 0.8231, 0.6122], ["Cl", "1a", 0.0086, 0.1231, 0.4734], ["Cl", "1a", 0.1104, 0.4587, 0.946], ["Cl", "1a", 0.1688, 0.5872, 0.338], ["Cl", "1a", 0.4799, 0.0363, 0.0226], ["Cl", "1a", 0.5107, 0.1947, 0.4059], ["Cl", "1a", 0.627, 0.4875, 0.8544]], "relaxed_in": "r²SCAN+rVV10", "starting_structure": "a calculated one from the Alexandria database"}, "values": {"refractive_index_at_long_wavelengths": 2.14, "electronic_permittivity": 4.59, "refractive_index_at_589_nm": 2.29, "refractive_index_at_589_nm_by_polarisation": {"at 6° from a": 2.03, "at 32° from c": 2.14, "at 34° from b": 2.67}, "birefringence_at_long_wavelengths": 0.567, "birefringence_at_589_nm": 0.646, "abbe_number": null, "onset_of_direct_absorption_at_1_per_μm_eV": 1.72, "onset_above_band_gap_eV": 0.0, "onset_of_direct_absorption_at_10_per_μm_eV": 2.75, "direct_absorption_at_589_nm_per_μm": 3.8, "efficiency_of_an_ideal_solar_cell_0.5_μm_thick_by_direct_absorption_percent": 24.0}, "ground_state": {"method": "r²SCAN+rVV10", "program": "dft", "energy_above_hull_meV_per_atom": 55, "magnetic_order": "antiferromagnetic"}, "notes_on_the_results": {"notes": ["Every transition is moved up by 1.27 eV, which makes the least direct gap 1.72 eV, as in HSE06. That is also its band gap.", "The transition across r²SCAN+rVV10's least direct gap is weak: its Kane energy 2|p|²/m is 0.04 eV, as a mean over polarisations. No transition at that point up to 3.0 eV higher has a mean Kane energy of 1 eV.", "Some polarisation reaches 1 per μm at 1.72 eV, and each has done so by 2.36 eV. But they don't all reach it at once until 2.72 eV.", "Up to 9 eV, the mean ε₂, smoothed by 0.1 eV, has 5 peaks, of which the lowest in energy and the most prominent are 0.91 at 1.9 eV, 4.9 at 3.1 eV, 5.3 at 5.1 eV and 3.3 at 7.2 eV.", "Light of 589 nm lies above the direct gap, so the index there is the real part of a complex one, which we haven't tested and which can change fast with the wavelength. The mean index rises by 0.2151 from 656 to 486 nm, for an Abbe number of 6.0, which doesn't count, since the crystal absorbs at or near those wavelengths.", "Sunlight (AM1.5G) offers 21.9 mA/cm² above the band gap of 1.72 eV, of which a film 500 nm thick on a mirror, with no reflection at its front, absorbs 18.4. With only the radiative loss of a perfect absorber with that gap, a film's efficiency would be 24.0%. That is as uncertain as the absorption near the edge.", "The shift exceeds the gap that it corrects, so the strength of the absorption near the edge is uncertain. Where that absorption is strong, the index is uncertain too, even at long wavelengths. In a magnet one shift for all transitions is crude, and those within an ion's own shell, which colour many such crystals, are missing.", "The remaining notes are on the crystal's structure and ground state.", "The crystal's relaxation moved far from the starting structure.", "The ground state leaves out spin–orbit coupling, which is strong on Ru, and can change or remove the moments, and with them the order and any gap."]}, "run_times": {"this_property": ["HSE06 single point with band energies (18 atoms, 18 k-points, bands at 6 k-points, spin-polarised): 67 s on 32 vCPUs (Intel Xeon).", "r²SCAN+rVV10 single point with independent-particle optics (18 atoms, 90 k-points, 175 bands, k·p interpolation between the k-points, spin-polarised): 3.9 min on 16 vCPUs (Intel Xeon).", "r²SCAN+rVV10 single point with independent-particle optics (18 atoms, 90 k-points, 1 k-point for the optics, 34 empty bands, spin-polarised): 2.4 min on 16 vCPUs (Intel Xeon).", "Together these used 2.3 vCPU-hours."]}}